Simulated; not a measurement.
{"formula": "AuAlCr4S8", "space_group": "F-43m", "property": "relaxed structure and formation energy", "method": {"name": "r²SCAN", "program": "dft", "known_error": "On compounds other than oxides and halides in our tests, it missed measured formation enthalpies by 0.06 eV per atom and volumes by 1.6% on average. Its competing phases and elements may have used any of our builds. Put on one zero, their energies agreed within 0.13 meV per atom in nine of ten, but about one magnetic run in fifty ended in another state."}, "notes": ["A learned potential took the relaxation's first steps, and DFT finished it. No distortion of lower symmetry was looked for, except any that an order of spins or orbitals brings, so the crystal may be unstable against one.", "The values with spin–orbit coupling rest on a further run, with no atom moved and the spins started along c. All the others leave it out.", "The hull is built from a list of measured and predicted phases of these elements, in the same method. Most of those were relaxed by a learned potential and then loosely by DFT, which in a few left the potential's cell as it was.", "In our tests the cohesive energies of 22 transition metals missed by 0.4 eV per atom on average, and a compound carries its elements' errors in proportion.", "A label such as S1 counts that element's sites, in the structure's order.", "Our list of phases has no other structure of this formula, so none was compared.", "Its gap is called direct or indirect in the zone of the magnetic cell, which is twice as large as the crystal's primitive cell and folds its bands.", "r²SCAN can choose the wrong magnetic order, or give one to a crystal that really has none."], "caution": "Some of these results are doubtful; see the notes after them.", "values": {"formation_energy_eV_per_atom": -0.994, "energy_above_hull_meV_per_atom": 12, "cohesive_energy_eV_per_atom": 4.18, "band_gap_eV": 1.38, "gap_is_direct": false, "least_direct_gap_eV": 1.4, "density_g_per_cm3": 4.49, "volume_Å3_per_atom": 18.2, "magnetic_order": "antiferromagnetic", "kind_of_order_is_decided_in_this_method": true, "net_moment_μB_per_formula_unit": 0.0, "formation_energy_with_spin_orbit_eV_per_atom": -0.994, "band_gap_with_spin_orbit_eV": 1.34, "dimensions_of_bonding": 3, "is_polar": false, "nearest_neighbours_Å": {"Al–S": 2.29, "Cr–S": 2.36, "Au–S": 2.42}, "neighbours": {"Au": "4 S at 2.42 Å [AuS₄ tetrahedron]", "Al": "4 S at 2.29 Å [AlS₄ tetrahedron]", "Cr": "6 S (3 at 2.36 and 3 at 2.48 Å) [CrS₆ octahedron, angles 85 to 95°]", "S1": "1 Al at 2.29 Å and 3 Cr at 2.48 Å", "S2": "3 Cr at 2.36 Å and 1 Au at 2.42 Å"}, "shortest_distances_of_other_pairs_Å": {"Cr–Cr": 3.48}, "lowest_mixture_of_other_formulas": [{"formula": "Cr2S3", "space_group": "R-3", "share_of_atoms": 0.357, "formation_energy_eV_per_atom": -1.044, "structure_is_from": "the Materials Project"}, {"formula": "AlCrS3", "space_group": "Pnma", "share_of_atoms": 0.357, "formation_energy_eV_per_atom": -1.166, "structure_is_by_analogy": true}, {"formula": "AuCrS2", "space_group": "R-3m", "share_of_atoms": 0.286, "formation_energy_eV_per_atom": -0.756}], "energy_above_that_mixture_meV_per_atom": 12}, "structure": {"cell": {"a": 10.063}, "sites": [["Au", "4a", 0, 0, 0], ["Al", "4c", 0.25, 0.25, 0.25], ["Cr", "16e", 0.6276, 0.6276, 0.6276], ["S", "16e", 0.3817, 0.3817, 0.3817], ["S", "16e", 0.8614, 0.8614, 0.8614]], "relaxed_in": "r²SCAN", "before_relaxation": {"source": "a guess, made by putting other elements into another crystal's structure, and relaxing or resizing it with learned potentials", "space_group": "F-43m", "cell": {"a": 10.08}, "sites": [["Au", "4a", 0, 0, 0], ["Al", "4c", 0.25, 0.25, 0.25], ["Cr", "16e", 0.6282, 0.6282, 0.6282], ["S", "16e", 0.3817, 0.3817, 0.3817], ["S", "16e", 0.8615, 0.8615, 0.8615]]}}, "notes_on_the_results": {"notes": ["Through its 4 S, Au shares corners with 12 Cr. Through its 4 S, Al shares corners with 12 Cr. Through its 6 S, Cr shares edges with 6 Cr, and corners with 3 Au and 3 Al.", "The formation energy is relative to fcc Au, fcc Al, antiferromagnetic bcc Cr and orthorhombic S₈.", "The relaxed crystal is itself among the listed phases, one built by analogy with a form of AgAlCr₄S₈.", "In its magnetic order, a distortion strains the crystal by up to 0.3%, which is averaged out in the structure that is given.", "Without a U, the gap in r²SCAN of a compound with moments on an open d shell can be several times too narrow."]}, "run_times": {"relaxation_and_ground_state": ["The learned potential PET-OMat, first guess at the structure, which DFT may not use (14 atoms): 11 s on 4 vCPUs (AMD EPYC).", "r²SCAN single point, 8 runs: from 10 s (14 atoms, 4×4×4 k-mesh, light settings) to 35 s (28 atoms, 32 k-points, spin-polarised, light settings) on 4 vCPUs (AMD EPYC), summing to 2.6 min.", "r²SCAN single point, 2 runs (28 atoms, spin-polarised): 15 s (32 k-points, light settings) and 40 s (108 k-points) on 16 vCPUs (AMD EPYC).", "r²SCAN relaxation (14 atoms, 4×4×4 k-mesh, spin-polarised, 6 steps): 25 s on 4 vCPUs (AMD EPYC).", "r²SCAN relaxation (28 atoms, 36 k-points, spin-polarised, 5 steps): 29 s on 16 vCPUs (AMD EPYC).", "r²SCAN single point with band energies, 3 runs (28 atoms, spin-polarised): from 15 s (18 k-points, bands at 10 k-points) to 56 s (108 k-points, bands at 30 k-points) on 16 vCPUs (AMD EPYC), summing to 1.9 min.", "r²SCAN+SOC single point with band energies (28 atoms, 18 k-points, bands at 10 k-points): 2.4 min on 16 vCPUs (AMD EPYC).", "Together these used 1.7 vCPU-hours."]}}